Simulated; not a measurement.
{"formula": "RbKVSeS2", "space_group": "C2/m", "property": "band gap", "method": {"name": "HSE06, without phonons or spin–orbit coupling, but for the values that name the coupling", "program": "dft", "known_error": "We have no test on such crystals, and in our tests on other compounds of early transition metals HSE06 was usually wider than the measured gap, mostly an edge of absorption, by 0.4 to 1.0 eV."}, "notes": ["HSE06's band edges were sought on its k-mesh, at points where the ground state's bands lie at or near their edges, and where its own levels pointed to a narrower gap. So a place that symmetry doesn't fix is usually taken from those bands, and is only rough.", "Coordinates of k are in the reciprocal axes of the conventional cell."], "structure": {"cell": {"a": 13.327, "b": 6.904, "c": 9.602, "beta": 127.22}, "sites": [["Rb", "4i", 0.2008, 0, 0.8114], ["K", "4i", 0.4119, 0, 0.6485], ["V", "4i", 0.1084, 0, 0.169], ["Se", "4i", 0.3061, 0, 0.2404], ["S", "4g", 0, 0.254, 0], ["S", "4i", 0.1112, 0, 0.3939]], "relaxed_in": "r²SCAN+rVV10", "starting_structure": "a calculated one from the Open Quantum Materials Database"}, "values": {"band_gap_eV": 1.99, "gap_type": "indirect", "valence_top_at": "zone-boundary point k = (0.5, 0.5, −0.5)", "conduction_bottom_at": "Γ", "least_direct_gap_eV": 2.15, "least_direct_gap_at": "near k = (0.06, 0.44, −0.11)", "band_gap_with_spin_orbit_eV": 1.99}, "ground_state": {"method": "r²SCAN+rVV10", "program": "dft", "energy_above_hull_meV_per_atom": 3, "band_gap_eV": 0.84, "magnetic_order": "none"}, "notes_on_the_results": {"notes": ["Spin–orbit coupling doesn't change the gap in r²SCAN on this structure, and so is taken not to change HSE06's.", "The remaining notes are on the crystal's structure and ground state.", "The crystal's relaxation began in space group P-1 with 12 atoms in the primitive cell, and ended within 0.03 Å of the higher symmetry of space group C2/m."]}, "run_times": {"this_property": ["HSE06 single point with band energies (12 atoms, 48 k-points, bands at 7 k-points): 31 s on 32 vCPUs (Intel Xeon).", "r²SCAN single point (12 atoms, 36 k-points): 19 s on 4 vCPUs (Intel Xeon).", "r²SCAN single point (12 atoms, 120 k-points): 19 s on 16 vCPUs (Intel Xeon).", "r²SCAN single point with band energies, 2 runs (12 atoms, 80 k-points): 9 s (bands at 53 k-points) and 21 s (bands at 202 k-points) on 16 vCPUs.", "r²SCAN+SOC single point with band energies (12 atoms, 48 k-points, with a search for the band edges over many further k-points): 38 s on 16 vCPUs (Intel Xeon).", "Together these used 41 vCPU-minutes.", "Of these, the runs added for a study of the band edges with spin–orbit coupling (methods run: r²SCAN, r²SCAN+SOC) used 24 vCPU-minutes.", "A calculation may also rest on runs that weren't added for it."]}}